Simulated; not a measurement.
{"what": "The passage of one V atom through monolayer 1T-HfSe₂ with two Se vacancies, one in each face and as close as they can be.", "series": ["Metals through monolayer 1T-HfSe₂ with two Se vacancies, one in each face and as close as they can be (the metal changes)", "V through openings in monolayer 1T-HfSe₂ (the opening changes)", "V through sheets with two chalcogen vacancies, one in each face and as close as they can be (the sheet changes)"], "method": "Plane-wave PAW DFT in our DFT code, with a smooth cutoff about 450 eV, Gaussian smearing of 0.01 eV, a dipole correction and a search for lower electronic states at each minimum and top. Structures, and every value that names no other method, are from r²SCAN+rVV10 on Γ alone, at its own lattice constant. The values of HSE06+rVV10, rev-vdW-DF2, RPBE are single points at those structures, and not their own minima or saddles. HSE06's rVV10 has our DFT code's own fitted damping. RPBE has no dispersion. Each value under energies includes the change that r²SCAN+rVV10 gave on a Γ-centred 3×3 k-mesh. The periodic cell is neutral, with one guest, and the sheet free-standing, with no substrate, metal film or field. Energies are static, with no zero-point or thermal terms, and with collinear spin and no spin–orbit coupling.", "search": "The learned potential PET-MAD-S 1.6 proposed the structures: it dropped the atom on up to ten spots of each face (or of one, where they're alike) and put it at 16 random places in the sheet, all within 3.5 Å of the defect's middle, and relaxed 15 ways through, of which 1 had its minima relaxed in DFT. The minima and tops given here were then relaxed in r²SCAN+rVV10, with every atom free and the cell fixed, the tops by a climbing elastic band. The atom was also dropped into the widest channel in r²SCAN+rVV10 itself. The path is the lowest over all those hops, which may be joined through copies by symmetry. Hops that looked far lower than the highest weren't climbed. No search was made for a path on which one of the sheet's atoms goes on in the guest's place, so a lower route may exist. Bands were split at their relaxed dips, which then count as stops. The landings and the path were chosen on the coarser k-mesh. In choosing the deepest minimum, one more within 0.15 eV of the lowest was also compared on the finer one.", "lab_check": "The barriers are unchecked, as we found no measured one for a metal's passage through a known opening. Against related measurements, mostly on supported sheets or bulk crystals, r²SCAN+rVV10 missed two of our marks. Taking a top under the free atom's energy plus 0.3 eV as passable, it gave 4 of 5 reported outcomes (3 of them inferred with DFT's help), but not the only one that was blocked, Au at bilayer silica. For K on graphene it gave a binding 46% (0.46 eV) stronger, and a height just over 7% lower, than those on graphite, against marks of 25% and 7%. It met our marks on 6 bond lengths in graphene's holes (1.2% off on average; 4 are EXAFS fits of N-doped carbon powders) and on adatoms' sites and magnetism (5 of 6 right, but not Co's site).", "known_errors": "The search can miss a lower path or minimum. A second one, with other random starts and twice the effort, moved 5 of 58 random cases' barriers by over 0.1 eV: one down by 0.4 eV (53%), and four up by 8 to 14%. Another learned potential led DFT to a barrier over 0.1 eV lower in 2 of 27 (by 4 to 5%), and to such a deeper minimum in 1 of 28 (by 7% of its binding). Cells about twice as large moved 10 barriers by 0.05 eV on average (1.5% of their mean, but 45% of the smallest), and their binding energies by up to 7%, though the cases that depend most on the k-mesh weren't among them. In 4 cases VASP, on the same structures, differed by up to 0.02 eV in the barrier (at most 8%) and up to 0.13 eV in the binding energy (29% of that one).", "definitions": "A minimum counts if the guest has pulled none of the sheet's atoms from its place and lies within 4.3 Å of the defect's axis, or else only where no other was found. A landing is the lowest such one that an atom dropped from that side relaxed into, which can lie within the sheet, or at which the proposed paths stopped at over 2.1 Å from the middle on that side, if the way from there has the same top. A barrier is the path's top over that landing, so it leaves out the energy to get away again afterwards. The binding energy is the free atom's and the empty sheet's, less that of the deepest minimum that counts, which needn't lie on the path. A height is over the sheet's middle plane, as that lies about the atom. The solid metal is bcc V. Where the atom slides on from such a landing, over humps of under 0.1 eV, to a minimum that still lies over 0.2 Å on its side, that is the landing instead.", "doubts": ["Some of these results are doubtful; see the notes after them."], "empty_sheet": {"cell": "Hf16Se30", "unstrained_lattice_constant_A": 3.755, "faces_are_alike": true, "widest_straight_channel_radius_to_the_nuclei_A": 2.28, "cell_moment_muB": {"r²SCAN+rVV10": 2.0, "HSE06+rVV10": 2.0, "rev-vdW-DF2": 2.0, "RPBE": 2.0}, "about_the_moments": "On the finer k-mesh r²SCAN+rVV10 gives the cell 1.78 μB, so these moments, and the splitting of any levels, come partly from the coarser one.", "highest_filled_and_lowest_empty_level_from_the_upper_vacuum_eV": {"r²SCAN+rVV10": [-4.89, -4.8], "HSE06+rVV10": [-4.94, -4.68]}, "about": "This is the lowest form that was found from starts near the plain cut. One whose atoms have hopped to other sites could be lower.", "largest_move_as_the_opening_relaxed_A": 0.4}, "free_atom_moment_muB": {"r²SCAN+rVV10": 5.0, "HSE06+rVV10": 5.0, "rev-vdW-DF2": 5.0, "RPBE": 5.0}, "outcome": "From above the atom can stop at a height of 1.8 Å, but a way that never rises more than 0.1 eV above that leads on to a minimum that is 0.08 eV lower, in r²SCAN+rVV10 on the coarser k-mesh, if the spin changes freely. So that minimum is taken as the landing.", "energies": {"barrier_from_above_eV": {"r²SCAN+rVV10": 1.33, "HSE06+rVV10": 1.24, "rev-vdW-DF2": 0.83, "RPBE": 1.04}, "binding_energy_eV": {"r²SCAN+rVV10": 3.85, "HSE06+rVV10": 3.53, "rev-vdW-DF2": 3.91, "RPBE": 3.37}, "top_over_the_free_atom_eV": {"r²SCAN+rVV10": -2.52, "HSE06+rVV10": -2.29, "rev-vdW-DF2": -3.08, "RPBE": -2.34}, "deepest_minimum_over_the_solid_metal_eV": {"r²SCAN+rVV10": 1.06}, "top_over_the_solid_metal_eV": {"r²SCAN+rVV10": 2.39}, "deepest_minimum_over_an_adatom_on_the_perfect_sheet_eV": {"r²SCAN+rVV10": -0.85, "HSE06+rVV10": -0.82, "rev-vdW-DF2": -0.32, "RPBE": -0.37}, "top_over_an_adatom_on_the_perfect_sheet_eV": {"r²SCAN+rVV10": 0.48, "HSE06+rVV10": 0.41, "rev-vdW-DF2": 0.51, "RPBE": 0.66}}, "agreement": {"barrier_from_above": "The 4 functionals span 0.50 eV (38% of r²SCAN+rVV10's value), and agree on the sign.", "binding_energy": "The 4 functionals span 0.54 eV (14% of r²SCAN+rVV10's value), and agree on the sign.", "top_over_the_free_atom": "The 4 functionals span 0.79 eV (31% of r²SCAN+rVV10's value), and agree on the sign."}, "rates": {"about": "log₁₀ of the passages a second of an atom at the upper landing, by Arrhenius's law with an assumed, and not calculated, attempt frequency of 10¹³ per second. It leaves out getting away on the far side, and the atom's leaving by easier ways.", "at_100_C": {"r²SCAN+rVV10": -5.0, "HSE06+rVV10": -3.7, "rev-vdW-DF2": 1.8, "RPBE": -1.0, "spread_in_decades": 6.8}, "at_400_C": {"r²SCAN+rVV10": 3.0, "HSE06+rVV10": 3.7, "rev-vdW-DF2": 6.8, "RPBE": 5.2, "spread_in_decades": 3.7}}, "landing_from_above": {"height_A": 1.59, "nearest_neighbours_A": {"Se": [2.51, 2.51], "Hf": [2.76, 2.76, 3.06]}, "guest_hirshfeld_moment_muB": 3.23, "guest_bader_charge_e": 0.13, "largest_move_of_a_sheet_atom_A": 0.3, "cell_moment_muB": {"r²SCAN+rVV10": 3.0, "HSE06+rVV10": 3.0, "rev-vdW-DF2": 3.0, "RPBE": 3.0}, "about_the_moments": "On the finer k-mesh r²SCAN+rVV10 gives the cell 5.0 μB, so these moments, and the splitting of any levels, come partly from the coarser one.", "highest_filled_and_lowest_empty_level_from_the_upper_vacuum_eV": {"r²SCAN+rVV10": [-4.82, -4.68], "HSE06+rVV10": [-4.88, -4.58]}}, "top_of_the_path": {"height_A": -0.03, "nearest_neighbours_A": {"Se": [2.66, 2.71, 2.72], "Hf": [2.81, 2.84, 3.15]}, "guest_hirshfeld_moment_muB": 2.81, "guest_bader_charge_e": 0.61, "largest_move_of_a_sheet_atom_A": 0.87, "cell_moment_muB": {"r²SCAN+rVV10": 3.0, "HSE06+rVV10": 3.0, "rev-vdW-DF2": 3.0, "RPBE": 3.0}, "about_the_moments": "On the finer k-mesh r²SCAN+rVV10 gives the cell 3.66 μB, so these moments, and the splitting of any levels, come partly from the coarser one.", "highest_filled_and_lowest_empty_level_from_the_upper_vacuum_eV": {"r²SCAN+rVV10": [-4.91, -4.74], "HSE06+rVV10": [-4.97, -4.63]}, "energy_of_bending_the_sheet_alone_eV": 0.67}, "path": {"about": "From above to below, in r²SCAN+rVV10, without the finer mesh. Energies count from the landing from above, and the images' include the smearing's entropy.", "steps": [{"minimum_eV": 0.0, "height_A": 1.59, "nearest_neighbours_A": {"Se": [2.51, 2.51], "Hf": [2.76, 2.76, 3.06]}}, {"hop": "a copy of another by symmetry", "top_eV": 0.8, "images_height_A": [1.59, 1.42, 1.03, 0.71, 0.6], "images_eV": [0.0, 0.12, 0.44, 0.8, 0.61], "images_cell_moment_muB": [3.0, 3.0, 5.0, 5.0, 3.0]}, {"minimum_eV": 0.61, "height_A": 0.59, "nearest_neighbours_A": {"Se": [2.56, 2.56, 2.62], "Hf": [2.83, 2.92, 3.03]}}, {"hop": "climbed", "top_eV": 1.09, "images_height_A": [0.61, -0.03, -0.01], "images_eV": [0.7, 1.09, 0.98], "images_cell_moment_muB": [3.0, 3.0, 3.0]}, {"minimum_eV": 0.98, "height_A": -0.01, "nearest_neighbours_A": {"Se": [2.81, 2.81, 2.81, 2.81], "Hf": [2.82, 2.82]}}, {"hop": "climbed", "top_eV": 1.09, "images_height_A": [-0.01, 0.05, 0.03, -0.53], "images_eV": [0.98, 1.0, 1.09, 0.63], "images_cell_moment_muB": [3.0, 3.0, 3.0, 3.0]}, {"minimum_eV": 0.61, "height_A": -0.6, "nearest_neighbours_A": {"Se": [2.56, 2.56, 2.62], "Hf": [2.83, 2.92, 3.03]}}, {"hop": "climbed", "top_eV": 0.8, "images_height_A": [-0.6, -0.71, -1.03, -1.42, -1.59], "images_eV": [0.61, 0.8, 0.44, 0.12, 0.0], "images_cell_moment_muB": [3.0, 5.0, 5.0, 3.0, 3.0]}, {"minimum_eV": 0.0, "height_A": -1.59, "nearest_neighbours_A": {"Se": [2.51, 2.51], "Hf": [2.76, 2.76, 3.06]}}], "crosses_this_far_from_the_axis_A": 0.0}, "structures": {"about": "Cartesian positions in Å, from r²SCAN+rVV10, of the guest and of 24 of the sheet's atoms about its way.", "cell": [[15.019, 0.0, 0.0], [-7.51, 13.007, 0.0], [0.0, 0.0, 17.0]], "empty": ["Hf -1.10 1.91 0.00", "Hf -2.87 4.96 0.00", "Se -0.92 3.84 1.60", "Se -2.86 2.72 -1.60", "Hf 2.87 -4.96 0.00", "Hf 1.10 -1.91 0.00", "Se 2.86 -2.72 1.60", "Se 0.92 -3.84 -1.60", "Hf 3.10 1.79 -0.24", "Se 4.64 0.57 1.47", "Se 2.68 -0.51 -1.49", "Hf 0.95 4.90 -0.06", "Se 2.81 3.73 1.47", "Se 0.90 2.58 -1.49", "Hf 4.72 -1.63 -0.06", "Se 4.85 2.80 -1.69", "Se -4.85 -2.80 1.69", "Hf -4.72 1.63 0.06", "Se -2.68 0.51 1.49", "Se -4.64 -0.57 -1.47", "Hf -0.95 -4.90 0.06", "Hf -3.10 -1.79 0.24", "Se -0.90 -2.58 1.49", "Se -2.81 -3.73 -1.48"], "landing_from_above": ["V -0.54 -0.31 1.63", "Hf -1.06 1.81 -0.06", "Hf -2.86 4.93 -0.02", "Se -0.92 3.81 1.54", "Se -2.89 2.70 -1.61", "Hf 2.84 -4.94 -0.02", "Hf 1.04 -1.82 -0.06", "Se 2.84 -2.70 1.54", "Se 0.89 -3.85 -1.61", "Hf 3.00 1.73 -0.21", "Se 4.61 0.55 1.48", "Se 2.72 -0.54 -1.56", "Hf 0.94 4.91 -0.07", "Se 2.78 3.72 1.48", "Se 0.89 2.62 -1.56", "Hf 4.72 -1.64 -0.07", "Se 4.78 2.76 -1.65", "Se -4.75 -2.74 1.69", "Hf -4.71 1.64 0.05", "Se -2.86 0.64 1.68", "Se -4.58 -0.56 -1.46", "Hf -0.94 -4.90 0.05", "Hf -2.91 -1.68 0.26", "Se -0.87 -2.80 1.68", "Se -2.78 -3.68 -1.46"], "top_of_the_path": ["V -0.42 -0.07 0.03", "Hf -1.56 2.45 0.52", "Hf -2.93 5.17 0.06", "Se -1.00 4.34 2.04", "Se -2.92 2.88 -1.56", "Hf 2.92 -5.02 -0.07", "Hf 1.36 -2.28 -0.15", "Se 3.00 -2.81 1.65", "Se 0.98 -4.09 -1.85", "Hf 3.11 1.71 -0.01", "Se 4.71 0.52 1.57", "Se 2.65 -0.49 -1.43", "Hf 0.89 4.96 0.25", "Se 2.85 3.74 1.61", "Se 0.59 2.23 -0.82", "Hf 4.77 -1.67 -0.02", "Se 4.73 2.74 -1.60", "Se -4.73 -2.75 1.49", "Hf -4.78 1.63 -0.11", "Se -2.70 0.39 1.43", "Se -4.66 -0.52 -1.68", "Hf -0.89 -4.96 -0.16", "Hf -3.05 -1.80 -0.11", "Se -0.81 -2.49 1.20", "Se -2.82 -3.84 -1.68"]}, "notes_on_the_results": {"doubts": ["The top is a crossing of two electronic states, and not a smooth saddle. Other functionals would put that crossing elsewhere, so their single points there are probably too low.", "The finer k-mesh moved r²SCAN+rVV10's barrier from 1.09 to 1.33 eV, so it probably depends on the cell's size too. On that mesh the guest leaves a band partly filled, which at this coverage costs an energy that a lone atom wouldn't pay."]}, "run_times": ["relaxation with r²SCAN+rVV10 in our DFT code (3 atoms): 8 s on 8 vCPUs (AMD EPYC).", "starting structures, relaxed by the learned potential PET-MAD-S 1.6 (46 atoms): 51 s on 4 vCPUs (AMD EPYC).", "r²SCAN+rVV10 relaxations in our DFT code, with searches for lower electronic states, 26 runs (46 to 47 atoms): 120 to 1,350 s each on 16 vCPUs (AMD EPYC, AMD EPYC 9755, Intel Xeon).", "a search for resting places and paths, by the learned potential PET-MAD-S 1.6 (47 atoms): 366 s on 8 vCPUs (AMD EPYC).", "r²SCAN+rVV10 climbing elastic band in our DFT code, with a search for lower electronic states at its top, 4 runs (47 atoms): 741 to 3,041 s each on 16 vCPUs (AMD EPYC, AMD EPYC 9755).", "single points in our DFT code, with searches for lower electronic states, by r²SCAN+rVV10, rev-vdW-DF2, RPBE, 5 runs (1 to 47 atoms): 73 to 1,188 s each on 16 vCPUs (AMD EPYC, Intel Xeon).", "HSE06+rVV10 single point in our DFT code, started from r²SCAN+rVV10's, with searches for lower electronic states, 2 runs (47 atoms): 39 to 82 s each on one H100.", "single points in our DFT code, with searches for lower electronic states, by r²SCAN+rVV10 (46 atoms): 337 s on 16 vCPUs (Intel Xeon).", "HSE06+rVV10 single point in our DFT code, started from r²SCAN+rVV10's, with searches for lower electronic states, 2 runs (1 to 46 atoms): 24 to 49 s each on one H200.", "r²SCAN+rVV10 relaxation of the solid metal in our DFT code (1 atoms): 11 s on 8 vCPUs (AMD EPYC)."]}